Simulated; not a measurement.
{"formula": "NiPtF6", "space_group": "R-3", "property": "electronic permittivity and Born charges", "method": {"name": "HSE06 perturbation theory, with the ions held, on the structure from r²SCAN+U (U = 2.4 eV on Ni), in its magnetic order", "program": "dft", "known_error": "In our tests of HSE06 on 15 magnetic insulators, beside four in which it gave no value or didn't finish, the electronic permittivity was typically 6% from the measured one, and no crystal's mean error was much over 10%, except in two compounds of Eu, whose values were 20 and 51% too high."}, "notes": ["The indices and the reflectance, at normal incidence, hold well below the gap and above the vibrations, and the polarisability is by Clausius and Mossotti's relation. A single permittivity is a mean over directions, and the single index and the reflectance follow from the mean electronic permittivity. The principal indices are listed lowest first, and the birefringence is their spread.", "Tensors have x along a and y in the plane of a and b, and a Born tensor is that of the atom at its site's listed position, with a row for each direction of the field.", "The structure's stability wasn't tested in HSE06.", "The values leave out spin–orbit coupling.", "The remaining notes are on the crystal's structure and ground state.", "In our tests on five chlorides and bromides, the gap in r²SCAN with a U was up to 1.5 eV too narrow. We have tested no fluoride, whose gap may be several eV too narrow.", "With spin–orbit coupling a gap in r²SCAN+U is usually too narrow, so it needn't be nearer the real one than the gap without.", "r²SCAN+U can choose the wrong magnetic order, or give one to a crystal that really has none."], "values": {"electronic_permittivity": 2.91, "refractive_index": 1.71, "principal_refractive_indices": [1.695, 1.695, 1.731], "birefringence": 0.035, "reflectance_below_the_gap": 0.068, "electronic_polarisability_Å3_per_formula_unit": 8.9, "electronic_permittivity_tensor": [[2.87, 0, 0], [0, 2.87, 0], [0, 0, 2.99]], "born_charges_e": [{"site": "Ni", "mean": 2.46, "tensor": [[2.33, -0.51, 0], [0.51, 2.33, 0], [0, 0, 2.71]]}, {"site": "Pt", "mean": 3.37, "tensor": [[3.35, 0.32, 0], [-0.32, 3.35, 0], [0, 0, 3.42]]}, {"site": "F", "mean": -0.97, "tensor": [[-1.0, -0.44, 0.61], [-0.5, -0.89, 0.54], [0.61, 0.51, -1.02]]}]}, "structure": {"cell": {"a": 4.923, "c": 13.672}, "sites": [["Ni", "3a", 0, 0, 0], ["Pt", "3b", 0, 0, 0.5], ["F", "18f", 0.0062, 0.3499, 0.2492]], "relaxed_in": "r²SCAN+U (U = 2.4 eV on Ni)", "starting_structure": "a measured one from the Crystallography Open Database"}, "ground_state": {"method": "r²SCAN+U", "program": "dft", "energy_above_hull_meV_per_atom": 0, "magnetic_order": "ferromagnetic"}, "run_times": {"this_property": ["HSE06 single point (8 atoms, 4×4×4 k-mesh, spin-polarised): 34 s on 16 vCPUs (AMD EPYC).", "HSE06 DFPT permittivity and Born charges with their ground state (8 atoms, 4×4×4 k-mesh, 4×4×4 k-mesh for the field's response in a reduced basis, 3×3×3 k-mesh for the exact exchange in that response, spin-polarised): 10 min on 16 vCPUs (AMD EPYC).", "Together these used 2.8 vCPU-hours."]}}